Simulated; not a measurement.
{"formula": "La2Co3Ge5", "space_group": "Ibam", "property": "orbital make-up of the electronic states", "method": {"name": "r²SCAN, with Löwdin's projections of the states", "program": "our DFT code", "known_error": "In our tests on 61 crystals, our DFT code and VASP agreed within 0.05 eV on a centre and 1 point on a share nine times in ten, but another choice of orbitals often changes a share by 10 to 60% of itself, and typically moves a centre by 0.1 eV, or by 0.3 for an early metal's d and 0.7 for a metal's p."}, "notes": ["Our DFT code projects the states on free atoms' orbitals, made orthogonal by Löwdin's method, and our own script averages over energy, so counts and shares are approximate.", "A shell's centre is the mean energy of the middle 80% of its filled states, over all its element's atoms, and its marks are the means around their 10% and 90% points. Its count includes its share of the bonds, so a formally empty shell has one too.", "Energies are from the Fermi level, and states are counted down to −12 eV, or −17 for La 5d, Ge 4s and Ge 4p. A shell may have gaps between its marks, so its centre is a mean and needn't be a level. Weight in a distant band can pull a mark far out, and the centre too.", "Densities of states are of both spins, and are converged to about 5%, except beside narrow peaks and in dips. Those at the Fermi level are averaged over about 0.1 eV, so beside a steep edge they take in its tail.", "The rest of the states lies in shells that aren't named, such as most elements' outer s, or in no orbital, as between the atoms. Most metals' empty p shells aren't projected on, so their neighbours' counts and shares take in part of that weight.", "The d shell of La is wide enough to take in part of the neighbours' states, so its weight in the filled states and at the Fermi level can be too high.", "The f shell of La is empty in the free atom, so its count is mixed in from other states, and its weight in the filled states and at the Fermi level depends much on the projection.", "The remaining notes are on the crystal's structure and ground state.", "r²SCAN puts the magnetic metals Cr, Fe and Co too low in energy beside many of their compounds, so one that has been made can seem unstable, most of all where that element is among its competing phases.", "r²SCAN can give a metal moments that are too large, or that the real one lacks, and can choose the wrong order."], "caution": "The crystal's structure or ground state is in some doubt; see the notes after the results.", "values": {"filled_shells": {"La 5d": {"electrons_per_atom": 2.3, "centre_eV": -2.89, "lower_mark_eV": -8.7, "upper_mark_eV": -0.5}, "La 4f": {"electrons_per_atom": 0.2, "centre_eV": -1.74, "lower_mark_eV": -5.4, "upper_mark_eV": -0.3}, "Co 3d": {"electrons_per_atom": 7.9, "centre_eV": -1.58, "lower_mark_eV": -3.2, "upper_mark_eV": -0.6}, "Ge 4s": {"electrons_per_atom": 1.4, "centre_eV": -8.7, "lower_mark_eV": -11.1, "upper_mark_eV": -4.6}, "Ge 4p": {"electrons_per_atom": 2.8, "centre_eV": -3.28, "lower_mark_eV": -8.2, "upper_mark_eV": -0.9}}, "states_at_the_fermi_level_per_eV_per_atom": 0.55, "mean_states_per_eV_per_atom_in_ranges_from_the_fermi_level": {"−1.5 to 0 eV": 1.2, "−0.3 to 0 eV": 0.59, "0 to 0.3 eV": 0.39, "0 to 1.5 eV": 0.38}, "shares_at_the_fermi_level_percent": {"Co 3d": 48, "Ge 4p": 24, "La 5d": 18, "La 4f": 3, "Ge 4s": 2, "the rest": 5}, "states_at_the_fermi_level_per_eV_per_atom_of_its_element": {"La 5d": 0.49, "La 4f": 0.085, "Co 3d": 0.88, "Ge 4s": 0.025, "Ge 4p": 0.27}}, "structure": {"cell": {"a": 9.826, "b": 11.98, "c": 5.956}, "sites": [["La", "8j", 0.241, 0.3686, 0], ["Co", "4a", 0, 0, 0.25], ["Co", "8j", 0.1102, 0.6345, 0], ["Ge", "4b", 0.5, 0, 0.25], ["Ge", "8g", 0, 0.2415, 0.25], ["Ge", "8j", 0.1519, 0.1015, 0]], "relaxed_in": "r²SCAN", "starting_structure": "a calculated one from the Alexandria database"}, "ground_state": {"method": "r²SCAN", "program": "our DFT code", "energy_above_hull_meV_per_atom": 20, "magnetic_order": "antiferromagnetic", "kind_of_order_is_decided_in_this_method": false}, "notes_on_the_results": {"notes": ["Within 1.5 eV of the Fermi level the density of states, per eV and atom and averaged over about 0.1 eV, is highest (1.94) at −1.20 eV. It stays above half of that from −1.73 to −0.58 eV, which reaches beyond those 1.5 eV. Within 1.5 eV of the Fermi level it is lowest (0.25) at +0.30 eV.", "The remaining notes are on the crystal's structure and ground state.", "The magnetic order is undecided, since the lowest states are too close to rank with confidence."]}, "run_times": {"this_property": ["Our DFT code, r²SCAN single point with density of states (40 atoms, 147 k-points, 720-point k-mesh for the density of states, spin-polarised): 27 min on 16 vCPUs (AMD EPYC)."]}}